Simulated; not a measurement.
{"formula": "ErOs2Si2", "space_group": "I4/mmm", "property": "electron–phonon coupling and superconductivity", "method": {"name": "Harmonic phonons and their coupling to the electrons by linear response in r²SCAN, without spin–orbit coupling, and then the isotropic Eliashberg equations, with an assumed μ* of 0.13, the conventional value (arXiv:cond-mat/9604124), which we take at the phonons' root mean square energy", "program": "our DFT code", "known_error": "In our tests on 39 superconductors it gave 0.3 to 5.5 times the measured transition temperature, and typically 1.3 times, on 20 its λ was typically 1.5 times the value inferred from experiment, and a few metals that hardly superconduct, or don't, got transitions of up to 12 K, but no crystal in those tests has 4f moments."}, "notes": ["The mesh of phonons stands for a supercell 12 Å wide. The electrons' smearing of 0.4 eV, with which the phonons were calculated, can hide a weak charge-density wave. For the sums over the Fermi surface, the phonons and their coupling were interpolated onto a much denser mesh.", "The 4f moments of Er, which would break the pairs and could remove any transition, are left out. Spin–orbit coupling is left out, which may matter with Os.", "A transition temperature of zero means that none was found down to 0.1 K.", "Our own script gets the gap at 0 K, which is Δ and not 2Δ, from the isotropic transition by Mitrović's fit, the coherence length from that gap, and the penetration depth from λ and the plasma energy, as means over directions for a crystal without defects.", "The remaining notes are on the crystal's structure and ground state.", "Er is calculated as trivalent, with its 4f electrons held in the core, so their moment and levels are left out. Its PAW file is pslibrary's, regenerated with an added f projector that was set by agreement with VASP.", "The ground state's values with spin–orbit coupling are our DFT code's without it, plus the changes that VASP finds in r²SCAN, since our DFT code can't add it with our PAW files that hold 4f electrons in the core."], "caution": "Some of these results are doubtful; see the notes after them.", "structure": {"cell": {"a": 4.151, "c": 9.541}, "sites": [["Er", "2a", 0, 0, 0], ["Os", "4d", 0, 0.5, 0.25], ["Si", "4e", 0, 0, 0.3718]], "relaxed_in": "r²SCAN", "starting_structure": "a measured one from the Crystallography Open Database"}, "values": {"electron_phonon_coupling_lambda": 0.36, "lambda_by_the_element_that_moves": {"Er": 0.11, "Os": 0.18, "Si": 0.07}, "three_lowest_branches_share_of_lambda_percent": 31, "most_strongly_coupled_share_of_the_zone_that_gives_half_of_lambda_percent": 46, "superconducting_temperature_without_4f_moments_K": 0.13, "superconducting_temperature_at_other_mu_star_without_4f_moments_K": {"0.10": 0.37, "0.16": 0}, "superconducting_temperature_anisotropic_without_4f_moments_K": 0.21, "superconducting_temperature_by_mcmillans_formula_without_4f_moments_K": 0.15, "superconducting_temperature_by_allen_and_dynes_formula_without_4f_moments_K": 0.15, "superconducting_gap_without_4f_moments_meV": 0.02, "london_penetration_depth_without_4f_moments_nm": 48, "coherence_length_without_4f_moments_nm": 4200, "sommerfeld_coefficient_with_phonon_enhancement_mJ_per_K2_per_mol_of_formula_units": 8.0, "states_of_both_spins_at_fermi_level_per_eV_per_atom": 0.5, "plasma_energy_eV": 4.8, "root_mean_square_fermi_speed_1e6_m_per_s": 0.54, "coupling_weighted_logarithmic_mean_phonon_energy_meV": 16, "coupling_weighted_root_mean_square_phonon_energy_meV": 24, "lambda_times_mean_square_phonon_energy_meV2": 210, "phonon_energy_below_which_half_of_lambda_lies_meV": 14, "highest_phonon_energy_meV": 54}, "ground_state": {"method": "r²SCAN", "program": "our DFT code", "energy_above_hull_meV_per_atom": 0, "magnetic_order_without_4f_moments": "none"}, "notes_on_the_results": {"notes": ["The anisotropic transition temperature is from equations that let the gap vary over the Fermi surface, and follow the density of states away from the Fermi level. At a quarter of that temperature, the middle 90% of the states at the Fermi level have gaps of 0.001 to 0.035 meV, a spread of 121% of their mean. With a transition under 1 K, that spread is unsure, and isn't among the values.", "With an eighth of the points on the mesh for the Fermi surface, λ comes out within 1%, and the transition within 0.1 K. The full mesh's density of states is within 3% of the converged one. The phonons' own mesh wasn't refined. At q = (0.5, 0, 0.5) in the reciprocal axes of the cell that is given, where a distortion would double the primitive cell, the phonons are merely interpolated, so an instability there could be missed.", "A run warned that the anisotropic equations gave gaps of both signs. An assumed μ* can then stand for too little repulsion, so their transition temperature may be too high."]}, "run_times": {"this_property": ["Our DFT code, r²SCAN single point, 2 runs (5 atoms): 6 s (128 k-points) and 9 s (1,152 k-points) on 4 vCPUs (AMD EPYC).", "Our DFT code, r²SCAN relaxation (5 atoms, 512 k-points, 3 steps): 10 s on 4 vCPUs (AMD EPYC).", "Our DFT code, r²SCAN DFPT electron–phonon coupling with its ground state, Boltzmann resistivity and Eliashberg equations (5 atoms, 432 k-points, 16-point q-mesh, 16,000-point fine k- and q-mesh): 42 min on 16 vCPUs (AMD EPYC).", "Together these used 11 vCPU-hours."]}}